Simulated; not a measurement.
{"formula": "Al2GeSe", "space_group": "I-42d", "property": "point defect", "of": {"defect": "F on Se's site"}, "method": {"name": "HSE06 supercell at one k-point, with the atoms held where r²SCAN left them after a search in PBEsol, and corrected for its size", "program": "VASP 6.6.1, with our DFT code for the band gap and the permittivities, and pydefect 0.10.1 for the correction", "known_error": "Twenty donors' levels were 0.13 eV from measured ones on average, but the eight deeper than 0.1 eV were 0.3 off and the worst 1.2."}, "notes": ["Charges from +1 to −1 were calculated, in a supercell of 48 atoms whose images lie 10.7 Å apart. There, at one mean-value k-point, away from Γ, VASP relaxed twelve defect structures with PBEsol, and then, with r²SCAN, the best at each charge that the defect held. A relaxation stops, often at its first step in the second functional, once it is predicted to gain under 4 meV more in the first or 8 meV in the second, and that gain is counted. One that runs out of steps may have up to 50 meV left. The size correction (after Kumagai and Oba) uses a static permittivity of 12.1 to 12.4 by axis.", "Only the nearest neighbours are listed, so longer bonds may be left out.", "The remaining notes are on the crystal's structure and ground state.", "The gap in r²SCAN is typically 20 to 30% too narrow, by our tests."], "values": {"host_band_gap_eV": 1.81, "stable_charges": [1, -1], "transition_levels": [{"charges": "+1/-1", "above_valence_band_eV": 1.08, "below_conduction_band_eV": 0.74}]}, "structure": {"cell": {"a": 5.723, "c": 11.576}, "sites": [["Al", "8d", 0.2317, 0.25, 0.125], ["Ge", "4a", 0, 0, 0], ["Se", "4b", 0, 0, 0.5]], "relaxed_in": "r²SCAN", "starting_structure": "a calculated one from the Alexandria database"}, "ground_state": {"method": "r²SCAN", "program": "our DFT code", "energy_above_hull_meV_per_atom": 13, "magnetic_order": "none"}, "notes_on_the_results": {"notes": ["VASP then ran HSE06 on three of the defect's structures and on the perfect cell, with the atoms held. Those are the states that were stable in r²SCAN or might become so, and the hybrid hasn't tested any other charge. The valence-band top is the perfect cell's highest level, moved by r²SCAN's step from its k-point to the true top, and the gap of 1.8 eV is HSE06's by our DFT code.", "As the Fermi level rises through the gap, the defect's charge goes from +1 to −1. (+1/−1) lies 1.08 eV above the valence-band top and 0.74 eV below the conduction-band bottom. It takes more than one electron at once (negative U), and there the charge 0 lies 0.27 eV higher.", "Counting from the valence-band top, the study from r²SCAN's energies, in the same gap, has (+1/−1) at 1.05 eV.", "At a charge of +1, it has 2 Al at 1.90 Å, where Se had 4 Al at 2.55 Å (of which 2 Al are now 3.69 to 3.79 Å away), and lies 1.0 Å off the site. At a charge of −1, it has 2 Al at 1.88 Å, where Se had 4 Al at 2.55 Å (of which 2 Al are now 3.23 to 3.27 Å away), and lies 1.4 Å off the site."]}, "run_times": {"this_property": ["Our DFT code, r²SCAN single point (8 atoms, 75 k-points): 6 s on 4 vCPUs (AMD EPYC).", "Our DFT code, HSE06 single point with band energies (8 atoms, 75 k-points, bands at 6 k-points): 67 s on 16 vCPUs (AMD EPYC).", "Our DFT code, r²SCAN single point with band energies (8 atoms, 5×5×5 k-mesh, bands at 4 k-points): 7 s on 4 vCPUs (AMD EPYC).", "Our DFT code, r²SCAN DFPT Γ-point phonons, permittivity and Born charges with their ground state (8 atoms, 75 k-points, further k-points of its own for the field's response): 32 s on 16 vCPUs (AMD EPYC).", "pydefect, finite-size charge corrections, 13 runs: 2 to 3 s each on 4 vCPUs, summing to 27 s.", "Its runs, timed or not, include those on the perfect crystal, and the semilocal search for the defect's structures."]}}